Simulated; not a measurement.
{"formula": "SbPO4", "space_group": "P2_1/m", "property": "point defect", "of": {"defect": "Sn on Sb's site"}, "method": {"name": "DD-RSH-CAM supercell at one k-point, with the atoms held where r²SCAN+rVV10 left them after a search in PBEsol, and corrected for its size", "program": "VASP 6.6.1, with our DFT code for the band gap and the permittivities, and pydefect 0.10.1 for the correction", "known_error": "Seventeen donors' levels were 0.19 eV from measured ones on average, but the six deeper than 0.1 eV were 0.4 off and the worst 1.7."}, "notes": ["Charges from +1 to −1 were calculated, in a supercell of 48 atoms whose images lie 9.5 Å apart. There, at one mean-value k-point, away from Γ, VASP relaxed nine defect structures with PBEsol, and then, with r²SCAN+rVV10, the best at each charge that the defect held. A relaxation stops, often at its first step in the second functional, once it is predicted to gain under 4 meV more in the first or 8 meV in the second, and that gain is counted. One that runs out of steps may have up to 50 meV left. The size correction (after Kumagai and Oba) uses a static permittivity of 6 to 33 by axis.", "Only the nearest neighbours are listed, so longer bonds may be left out.", "The remaining notes are on the crystal's structure and ground state.", "The gap in r²SCAN+rVV10 is typically 20 to 30% too narrow, by our tests."], "caution": "Some of these results are doubtful; see the notes after them.", "structure": {"cell": {"a": 4.728, "b": 6.761, "c": 5.069, "beta": 94.91}, "sites": [["Sb", "2e", 0.2044, 0.25, 0.1733], ["P", "2e", 0.7227, 0.25, 0.6083], ["O", "2e", 0.3948, 0.25, 0.5523], ["O", "2e", 0.8277, 0.25, 0.3251], ["O", "4f", 0.1758, 0.5698, 0.2301]], "relaxed_in": "r²SCAN+rVV10", "starting_structure": "a calculated one from the Materials Project"}, "values": {"host_band_gap_eV": 6.86, "stable_charges": [1, 0, -1], "transition_levels": [{"charges": "+1/0", "above_valence_band_eV": 2.72, "below_conduction_band_eV": 4.14}, {"charges": "0/-1", "above_valence_band_eV": 2.89, "below_conduction_band_eV": 3.97}]}, "ground_state": {"method": "r²SCAN+rVV10", "program": "our DFT code", "energy_above_hull_meV_per_atom": 0, "magnetic_order": "none"}, "notes_on_the_results": {"notes": ["VASP then ran DD-RSH-CAM on three of the defect's structures and on the perfect cell, with the atoms held. Those are the states that were stable in r²SCAN or might become so, and the hybrid hasn't tested any other charge. The valence-band top is the perfect cell's highest level, moved by r²SCAN's step from its k-point to the true top, and the gap of 6.9 eV is DD-RSH-CAM's by our DFT code. These values leave out spin–orbit coupling, which narrows the ground state's gap by 0.03 eV. DD-RSH-CAM's share of exact exchange falls from 100% at short range to 28% at long range, which is the inverse of the crystal's electronic permittivity, and is half way between at 0.4 Å.", "As the Fermi level rises through the gap, the defect's charge goes from +1 to 0, then −1. (+1/0) lies 2.72 eV above the valence-band top and 4.14 eV below the conduction-band bottom. (0/−1) lies 2.89 eV above the valence-band top and 3.97 eV below the conduction-band bottom.", "Counting from the valence-band top, the study from r²SCAN+rVV10's energies, in HSE06's gap of 5.5 eV, has (+1/0) at 1.60 eV; (0/−1) at 1.97 eV. That puts (+1/0) 3.87 eV and (0/−1) 3.50 eV below HSE06's conduction-band bottom.", "At a charge of −1, it has 4 O at 2.17 to 2.29 Å, where Sb had 4 O at 2.00 to 2.19 Å. At a charge of 0, with one unpaired electron and 62% of the atoms' spin on one Sn, it has 4 O at 2.01 to 2.17 Å, where Sb had 4 O at 2.00 to 2.19 Å. At a charge of +1, it has 5 O at 1.96 to 2.08 Å, where Sb had 4 O at 2.00 to 2.19 Å, and lies 0.4 Å off the site, and one O atom has moved 0.8 Å towards the defect's site.", "At a charge of −1, DD-RSH-CAM leaves a force of 1.1 eV/Å, net of any in the perfect cell, on an atom, so that state might gain up to some tenths of an eV by relaxing.", "The charge 0 is stable by only 0.08 eV, which is within this method's error, so it may not be stable at all. In our tests on nine oxides of Zn, Cd or main-group metals, DD-RSH-CAM's gap was always wider than the measured one, by 0.7 eV on average. So this gap may be too wide, and levels may lie nearer one edge or both than is given."]}, "run_times": {"this_property": ["Our DFT code, r²SCAN DFPT permittivity and Born charges with their ground state (12 atoms, 60 k-points, further k-points of its own for the field's response): 14 s on 16 vCPUs (AMD EPYC).", "Our DFT code, RPA@r²SCAN dielectric matrix at one q-point with its ground state (12 atoms, 4 k-points, 673 empty bands, 150 eV screening cutoff): 13 s on 16 vCPUs (AMD EPYC).", "Our DFT code, DD-RSH-CAM single point (12 atoms, 45 k-points): 33 s on 16 vCPUs (AMD EPYC).", "Our DFT code, DD-RSH-CAM's screened stand-in single point with band energies (12 atoms, 45 k-points, bands at 6 k-points): 67 s on 16 vCPUs (AMD EPYC).", "Our DFT code, r²SCAN single point, 2 runs (12 atoms): 7 s (60 k-points) and 16 s (240 k-points) on 4 vCPUs (AMD EPYC).", "Our DFT code, r²SCAN single point with band energies (12 atoms, 60 k-points, bands at 128 k-points): 8 s on 16 vCPUs (AMD EPYC).", "Our DFT code, r²SCAN single point with band energies, 2 runs (12 atoms): 8 s (108 k-points, bands at 4 k-points) and 10 s (60 k-points, bands at 29 k-points) on 4 vCPUs (AMD EPYC).", "Our DFT code, HSE06 single point with band energies (12 atoms, 45 k-points, bands at 6 k-points): 54 s on 16 vCPUs (AMD EPYC).", "Our DFT code, r²SCAN DFPT Γ-point phonons, permittivity and Born charges with their ground state (12 atoms, 60 k-points, further k-points of its own for the field's response): 22 s on 16 vCPUs (AMD EPYC).", "pydefect, finite-size charge corrections, 10 runs: 2 to 3 s each on 4 vCPUs, summing to 22 s.", "Its runs, timed or not, include those on the perfect crystal, and the semilocal search for the defect's structures."]}}